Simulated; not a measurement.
{"subject": "A step of wet etching: the Sn–O bond of Sn(OH)₃–OSn(OH)₃, attacked in water by H₃O⁺ (hydrolysis), with 6 further water molecules", "context": "The cluster is a free molecule that stands for one site of SnO₂, with no lattice to hold it. A metal starts with at most four neighbours here, fewer than it has in many solids, and so may react far more easily than its film. Its levels include its uptake of water, which is taken to be fast, so they aren't like for like with a nonmetal's. It can take up only the case's own few waters, which it shares with any second metal, so it may still have too few. The etchant is met in acid baths. Clusters and etchants are crossed systematically, so this needn't be a workable etch, and one step's rate isn't a film's etch rate.", "cluster_smiles": "[OH][Sn]([OH])([OH])[O:2][Sn:1]([OH])([OH])[OH]", "etchant_smiles": "[OH3+:3]", "numbered_atoms": "1 is the centre, 2 leaves it, and 3 or an atom like it attacks. Protons on N, O, S and halogens are free to move, so the names are of the starting forms.", "total_charge": 1, "method": {"search": "A learned potential (OrbMol-v2), with a correction for the solvent that we fitted to DFT, searched at random for the complexes, intermediates and saddles, with protons passing directly or by way of the other molecules. It kept only paths on which the named etchant breaks the named bond, though a water may bind the centre too, and which leave the cluster's other bonds whole. So an attack by another of the molecules, on another bond or on a capping group may be faster. It also left out structures with a further bridge to a metal, which can be much lower. Most of that search ran on a quicker network that we taught to copy the potential, which then refined the lowest. A second search tried more of the waters on each metal, and other ways of sharing them and their protons, at the minima and saddles of the likelier paths, and a third did so again at those that then seemed to decide the barrier. DFT converged those that seemed clearly lower, and ωB97M-V chose among them. B3LYP-D4 binds each of a metal's ligands about 10 kJ/mol more weakly than ωB97M-V. That, and its liking for H₃O⁺, were then allowed for in choosing those forms, the paths and the side wells. All structures are closed shells, so no path by way of radicals, or of the solid's own electrons and holes, was searched.", "structures_and_vibrations": "B3LYP-D4 in PySCF, in a C-PCM continuum of water with SMD's radii (but at least 2 Å for metals), then converged the lowest candidates, followed each saddle downhill to both its ends by relaxations in short steps, and gave the vibrations, by differences of its forces. Its basis is def2-SVP on H to F, and def2-TZVP on heavier atoms without the main groups' f functions, with diffuse functions on N, chalcogens and halogens. Every structure, vibration and energy here is from DFT or beyond. ", "energies": "Final energies are single points by PySCF, in the def2-TZVPD basis with density fitting, in SMD's continuum of water at 25 °C, with SMD18's radii for Br and I and at least 2 Å for each metal. Elements past Kr have def2's scalar-relativistic core potentials, and there is no other relativity, no spin–orbit coupling and no counterpoise correction. The second continuum is C-PCM, with 1.2 times the van der Waals radii (1.32 Å for H, and at least 2.4 Å for metals) and no surface tensions. The values in a vacuum are on the same structures. There most ions with two or more negative charges don't bind their last electrons, which only the basis holds in. CCSD(T) is a composite estimate of its basis limit in a vacuum, with ωB97M-V's solvation energy added: Hartree–Fock in quadruple zeta, MP2's correlation extrapolated from triple and quadruple zeta (both by PySCF), and Psi4's DLPNO-CCSD(T) less its local MP2 in triple zeta, with its normal cut-offs, but for a tight one on pairs and looser ones on triples. The bases are jun-cc-pV(n+d)Z for H, B to F and Al to Cl, cc-pwCVnZ for the d block, and aug-cc-pwCVnZ less its highest diffuse shell for the heavier p block, with core potentials from Cu on. The d block's outer cores and the heavier p block's d shells are correlated, and other cores are frozen. On 14 small reactions of ours, the local approximation was 0.014 eV (0.6% of their mean size) from canonical CCSD(T) on average, and at most 0.04 eV (3%), and bound every complex a little too weakly.", "charges_and_bond_orders": "Charges, Wiberg's bond orders (both in intrinsic atomic orbitals) and frontier levels are ωB97M-V's in SMD. Atoms are numbered by their lines in that point's own structure, and angles are in degrees.", "free_energies": "A free energy adds to each method's energy the zero-point and thermal terms of a rigid rotor and harmonic oscillator, with Grimme's free-rotor entropy for soft modes, at 1 mol/L. Each state is the lowest arrangement that was found for it, with no symmetry number or entropy of conformers, so values are for one bond. Changes of conformer and of hydrogen bonds, the moves of protons away from an intermediate's centre or within the reactants' and products' complexes, and a metal's uptake of water are all taken to be fast.", "barriers_and_rates": "The barrier is the largest rise in free energy along the path, from the separate reactants, their complex, or any intermediate that is reached before that rise's top. B3LYP-D4, with estimated thermal terms, judges which minima off the path are so reached. But where such a minimum seemed deep enough to raise the barrier, and its way in lay within about 30 kJ/mol of that top, ωB97M-V at 25 °C settles it for all methods. Every method's barrier is along the path that is lowest by ωB97M-V, which needn't be its own lowest. Rates are Eyring's, with no tunnelling or recrossing. The continuum is that of pure water at 25 °C at every temperature, which is a rough stand-in for a hot or concentrated bath, and its own entropy is counted in the energy. Bringing molecules together costs a gas's entropy here, so a barrier from the separate reactants probably grows too fast with temperature, by roughly 15 kJ/mol in 100 K, and these rates give no reliable activation energy."}, "known_errors": "These calculations missed their check against measurements, in every method. On 31 measured rates of molecules in water, ωB97M-V's barriers are 13 kJ/mol (17%) off on average, which is over a hundredfold in rate. It orders 49 of 53 clearly different pairs of molecules' rates rightly, but its differences are about as far off as the measured ones are large. Against 19 etch rates of Si, Ge and their compounds, each taken as one site's barrier, it's 27 kJ/mol (30%) off, and orders only 16 of 21 clear pairs rightly, so it doesn't predict selectivities. Its 22 activation energies are 30 kJ/mol (51%) too low on average. No molecule tested an oxidation, fluoride's attack on Si, or any bond of Si or Ge but Si–O, and nothing tested HfO₂, ZrO₂, a low-k film or any III–V compound but AlN. For metals, ωB97M-V's barriers are 15 kJ/mol (29%) too low on average for eight exchanges on dissolved Al and Ga. Against nine etch rates of metals' oxides they are 44 (54%) too low, and order only 8 of 14 clear pairs rightly. Water's own path also runs in such a bath, so a barrier above water's doesn't mean that this etchant slows the step. In our own tests, three new searches in place of the one, with an earlier and less thorough way of following them up, moved 102 barriers by 4 kJ/mol (6%) on average, 13 of them by over 10, and by at most 26. Converging and vibrating the structures again in a triple-zeta basis on every atom moved 21 smaller cases' barriers by 1.2 kJ/mol (1.4%) on average, and by at most 4. The forces leave out the grid's response. Adding it, on a finer grid, moved 34 structures' free energies by 0.3 kJ/mol on average (0.4% of a typical barrier), and by at most 3.", "separate_reactants": {"about": "The zero of every level is the cluster alone at 1 mol/L, and the etchant together with its waters at 1 mol/L, each in the continuum. Its metal has taken up no more water there, so the other levels include any that it then binds. The etchant's waters are arranged as in a further search, for forms with fewer hydrogen bonds, whose softer vibrations lower the free energy. ", "cluster": {"centre": "Sn6", "centre's_charge": 2.04, "centre's_neighbours": [{"atoms": "Sn6–O5", "group": "O(Sn), which leaves", "length_ang": 1.967, "bond_order": 0.71, "charge": -1.03, "hydrogen_bonds_accepted": 0}, {"atoms": "Sn6–O7", "group": "OH", "length_ang": 1.975, "bond_order": 0.72, "charge": -0.91, "hydrogen_bonds_accepted": 0, "angle_from_the_leaving_atom": 105}, {"atoms": "Sn6–O8", "group": "OH", "length_ang": 1.995, "bond_order": 0.66, "charge": -0.9, "hydrogen_bonds_accepted": 1, "angle_from_the_leaving_atom": 103}, {"atoms": "Sn6–O9", "group": "OH", "length_ang": 1.979, "bond_order": 0.71, "charge": -0.91, "hydrogen_bonds_accepted": 0, "angle_from_the_leaving_atom": 114}], "highest_filled_eV": -11.376, "lowest_empty_eV": -0.592}, "etchant_with_its_waters": {"molecules": "H₃O⁺ + 6 H₂O", "highest_filled_eV": -11.662, "imaginary_modes_counted_as_real_per_cm": ["61i", "9i"]}}, "mechanism": "hydrolysis, in which the metal's uptake of water isn't counted as a step of its own", "lowest_path_found": [{"point": "the reactants' complex", "molecules": "Sn₂H₁₅O₁₁⁺ + 3 H₂O", "free_energy_at_25_C_kJ_per_mol": {"ωB97M-V": -126.7, "PBE0-D3(BJ)": -103.0, "r²SCAN-D4": -138.3, "LC-ωPBE-D3(BJ)": -119.8, "ωB97M-V in C-PCM": -138.0}, "energy_without_thermal_terms_by_ωB97M-V_kJ_per_mol": -234.3, "centre": "Sn6", "centre's_charge": 1.97, "centre's_neighbours": [{"atoms": "Sn6–O5", "group": "OH(Sn), which leaves", "length_ang": 2.084, "bond_order": 0.43, "charge": -0.86, "hydrogen_bonds_accepted": 0}, {"atoms": "Sn6–O7", "group": "OH₂", "length_ang": 2.193, "bond_order": 0.34, "charge": -0.72, "hydrogen_bonds_accepted": 0, "angle_from_the_leaving_atom": 81}, {"atoms": "Sn6–O8", "group": "OH", "length_ang": 2.055, "bond_order": 0.53, "charge": -0.87, "hydrogen_bonds_accepted": 1, "angle_from_the_leaving_atom": 88}, {"atoms": "Sn6–O9", "group": "OH", "length_ang": 2.014, "bond_order": 0.64, "charge": -0.94, "hydrogen_bonds_accepted": 0, "angle_from_the_leaving_atom": 174}, {"atoms": "Sn6–O11", "group": "OH", "length_ang": 2.03, "bond_order": 0.58, "charge": -0.91, "hydrogen_bonds_accepted": 1, "angle_from_the_leaving_atom": 83}, {"atoms": "Sn6–O15", "group": "OH₂", "length_ang": 2.192, "bond_order": 0.35, "charge": -0.73, "hydrogen_bonds_accepted": 0, "angle_from_the_leaving_atom": 88}]}, {"point": "saddle 1", "what": "Between the two ends of its descents, Sn6–O5 breaks, H25 moves from O7 to O10 and H26 moves from O10 to O5.", "unstable_mode_per_cm": "661i", "that_mode_mostly_changes": ["O10–H26", "O5–H26"], "free_energy_at_25_C_kJ_per_mol": {"ωB97M-V": -64.5, "PBE0-D3(BJ)": -52.2, "r²SCAN-D4": -87.9, "LC-ωPBE-D3(BJ)": -59.2, "ωB97M-V in C-PCM": -62.5}, "energy_without_thermal_terms_by_ωB97M-V_kJ_per_mol": -167.2, "centre": "Sn6", "centre's_charge": 1.96, "centre's_neighbours": [{"atoms": "Sn6–O5", "group": "OH₂(Sn), which leaves", "length_ang": 2.494, "bond_order": 0.2, "charge": -0.75, "hydrogen_bonds_accepted": 0}, {"atoms": "Sn6–O7", "group": "OH", "length_ang": 2.047, "bond_order": 0.56, "charge": -0.9, "hydrogen_bonds_accepted": 1, "angle_from_the_leaving_atom": 86}, {"atoms": "Sn6–O8", "group": "OH", "length_ang": 2.041, "bond_order": 0.55, "charge": -0.86, "hydrogen_bonds_accepted": 1, "angle_from_the_leaving_atom": 83}, {"atoms": "Sn6–O9", "group": "OH", "length_ang": 2.019, "bond_order": 0.62, "charge": -0.96, "hydrogen_bonds_accepted": 0, "angle_from_the_leaving_atom": 172}, {"atoms": "Sn6–O11", "group": "OH", "length_ang": 2.033, "bond_order": 0.59, "charge": -0.9, "hydrogen_bonds_accepted": 1, "angle_from_the_leaving_atom": 83}, {"atoms": "Sn6–O15", "group": "OH₂", "length_ang": 2.174, "bond_order": 0.36, "charge": -0.73, "hydrogen_bonds_accepted": 0, "angle_from_the_leaving_atom": 80}], "other_changing_bonds": [{"atoms": "O5–H26", "length_ang": 1.188, "bond_order": 0.45}, {"atoms": "O10–H26", "length_ang": 1.242, "bond_order": 0.39}]}, {"point": "the products' complex", "molecules": "SnH₉O₆⁺ + SnH₈O₆ + 2 H₂O", "free_energy_at_25_C_kJ_per_mol": {"ωB97M-V": -99.3, "PBE0-D3(BJ)": -78.9, "r²SCAN-D4": -111.6, "LC-ωPBE-D3(BJ)": -92.6, "ωB97M-V in C-PCM": -107.6}, "energy_without_thermal_terms_by_ωB97M-V_kJ_per_mol": -194.3, "centre": "Sn6", "centre's_charge": 1.97, "centre's_neighbours": [{"atoms": "Sn6–O5", "group": "OH₂(Sn), which leaves", "length_ang": 3.964, "bond_order": 0, "charge": -0.74, "hydrogen_bonds_accepted": 0}, {"atoms": "Sn6–O3", "group": "OH", "length_ang": 2.027, "bond_order": 0.61, "charge": -0.96, "hydrogen_bonds_accepted": 0}, {"atoms": "Sn6–O8", "group": "OH", "length_ang": 2.057, "bond_order": 0.52, "charge": -0.86, "hydrogen_bonds_accepted": 1}, {"atoms": "Sn6–O9", "group": "OH", "length_ang": 2.022, "bond_order": 0.61, "charge": -0.96, "hydrogen_bonds_accepted": 0}, {"atoms": "Sn6–O11", "group": "OH", "length_ang": 2.056, "bond_order": 0.52, "charge": -0.88, "hydrogen_bonds_accepted": 1}, {"atoms": "Sn6–O14", "group": "OH₂", "length_ang": 2.297, "bond_order": 0.27, "charge": -0.7, "hydrogen_bonds_accepted": 0}, {"atoms": "Sn6–O15", "group": "OH₂", "length_ang": 2.151, "bond_order": 0.38, "charge": -0.75, "hydrogen_bonds_accepted": 0}]}], "barrier": {"at_25_C_kJ_per_mol": {"ωB97M-V": 62.2, "PBE0-D3(BJ)": 50.8, "r²SCAN-D4": 50.4, "LC-ωPBE-D3(BJ)": 60.6, "ωB97M-V in C-PCM": 75.5}, "range_over_the_methods_kJ_per_mol": 25.1, "that_range_as_percent_of_ωB97M-V's_barrier": 40, "by_ωB97M-V_it_runs": "from the reactants' complex to saddle 1", "its_parts_by_ωB97M-V_kJ_per_mol": {"energy_in_a_vacuum": 119.4, "the_continuum": -52.2, "zero_point_energy": -7.2, "thermal_enthalpy": -3.0, "minus_T_times_entropy": 5.3}, "the_same_rise_by_the_structures'_B3LYP-D4_kJ_per_mol": 55.2}, "rates": [{"celsius": 25, "barrier_by_ωB97M-V_kJ_per_mol": 62.2, "log10_of_the_rate_per_second_with_1_mol_per_L_of_etchant": {"ωB97M-V": 1.9, "PBE0-D3(BJ)": 3.9, "r²SCAN-D4": 4.0, "LC-ωPBE-D3(BJ)": 2.2, "ωB97M-V in C-PCM": -0.4}}, {"celsius": 80, "barrier_by_ωB97M-V_kJ_per_mol": 63.1, "log10_of_the_rate_per_second_with_1_mol_per_L_of_etchant": {"ωB97M-V": 3.5, "PBE0-D3(BJ)": 5.2, "r²SCAN-D4": 5.3, "LC-ωPBE-D3(BJ)": 3.8, "ωB97M-V in C-PCM": 1.6}}, {"celsius": 160, "barrier_by_ωB97M-V_kJ_per_mol": 64.6, "log10_of_the_rate_per_second_with_1_mol_per_L_of_etchant": {"ωB97M-V": 5.2, "PBE0-D3(BJ)": 6.5, "r²SCAN-D4": 6.6, "LC-ωPBE-D3(BJ)": 5.4, "ωB97M-V in C-PCM": 3.6}}], "net_reaction": {"about": "That bond's reaction with the neutral reagent, between separate molecules in the continuum with no explicit water, each at 1 mol/L but for water, which is pure. Against eight measured equilibria, ωB97M-V's net reactions are 28 kJ/mol (109%) too favourable for the four in which HF replaces a borate's OH, and 6 (47%) off on average for the rest.", "smiles": "O + [OH][Sn]([OH])([OH])[O][Sn]([OH])([OH])[OH] >> [OH][Sn]([OH])([OH])[OH] + [OH][Sn]([OH])([OH])[OH]", "free_energy_at_25_C_kJ_per_mol": {"ωB97M-V": -12.3, "PBE0-D3(BJ)": -11.3, "r²SCAN-D4": -11.2, "LC-ωPBE-D3(BJ)": -11.4, "CCSD(T)": -8.0, "ωB97M-V in C-PCM": -9.2}, "energy_without_thermal_terms_by_ωB97M-V_kJ_per_mol": 21.3}, "starts_in_the_search": 12092, "series": ["M(OH)₃–OM(OH)₃, in which what changes is the element M", "Sn(OH)₃ bound to a metal through O, in which what changes is the group that leaves", "Sn(OH)₃–OSn(OH)₃ with each etchant"], "structures_ang": {"the separate cluster": ["O -0.421 2.334 -2.634", "Sn 0.180 0.632 -1.827", "O -1.184 -0.805 -1.900", "O 1.748 0.266 -2.974", "O 0.705 0.895 0.064", "Sn 0.072 -0.106 1.635", "O -0.636 1.274 2.857", "O -1.339 -1.302 0.886", "O 1.493 -1.067 2.622", "H -1.204 2.687 -2.177", "H -1.347 -1.128 -0.982", "H 2.152 -0.593 -2.761", "H -0.697 0.946 3.771", "H -1.331 -2.187 1.290", "H 1.810 -1.846 2.132"], "the reactants' complex": ["O 1.235 -1.775 1.855", "Sn 0.682 0.347 1.774", "O -0.147 2.330 1.385", "O -1.199 -0.191 2.376", "O 0.091 -0.188 -0.156", "Sn -1.621 0.069 -1.316", "O -0.141 0.846 -2.736", "O -1.755 1.968 -0.542", "O -3.168 0.220 -2.595", "O 2.427 -1.079 -1.181", "O -1.264 -1.862 -1.831", "O -0.224 -3.247 0.277", "O 1.277 0.716 3.660", "O 2.425 0.839 0.822", "O -2.789 -0.551 0.432", "O 1.760 2.160 -1.518", "H 1.193 -2.172 2.742", "H 0.521 2.988 1.126", "H -1.542 0.386 3.077", "H -0.502 1.409 -3.441", "H -2.669 2.203 -0.313", "H -3.578 1.098 -2.549", "H 2.763 -0.484 -0.475", "H -0.825 2.264 0.602", "H 0.614 1.365 -2.289", "H 2.634 -1.975 -0.876", "H -1.984 -2.244 -2.357", "H 0.250 -4.012 -0.082", "H 2.562 2.248 -2.056", "H 2.173 1.087 3.683", "H 0.678 -2.364 1.236", "H 3.108 1.183 1.420", "H -0.601 -2.770 -0.511", "H -3.066 -1.483 0.408", "H -2.209 -0.430 1.282", "H 2.051 1.715 -0.682", "H 0.840 -0.614 -0.650"], "saddle 1": ["O 1.162 1.327 3.523", "Sn 0.829 0.510 1.711", "O -0.144 2.222 0.859", "O -0.883 -0.344 2.392", "O 0.335 -0.409 -0.201", "Sn -1.913 -0.496 -1.275", "O -1.007 0.354 -2.903", "O -2.155 1.317 -0.371", "O -3.838 -0.583 -1.878", "O 1.437 0.611 -2.100", "O -1.322 -2.369 -1.802", "O 1.743 -1.453 2.279", "O 2.620 0.984 0.883", "O 0.876 -2.985 -0.435", "O -2.368 -1.384 0.656", "O 1.904 2.938 -0.797", "H 1.938 1.910 3.507", "H 0.454 2.686 0.218", "H -1.790 -0.981 1.418", "H -1.430 1.201 -3.119", "H 3.284 1.133 1.576", "H -4.022 -1.426 -2.321", "H -2.913 1.314 0.237", "H -0.985 1.914 0.335", "H 0.566 0.630 -2.610", "H 0.966 0.085 -1.079", "H -1.148 -2.404 -2.756", "H 2.455 -1.764 1.691", "H 2.426 2.381 -0.163", "H 1.636 1.545 -1.842", "H 0.669 -3.510 0.353", "H 0.039 -2.968 -0.973", "H 1.114 -2.193 2.359", "H -2.256 -2.350 0.685", "H -1.311 0.181 3.087", "H 2.407 3.751 -0.954", "H 0.622 -1.376 -0.190"], "the products' complex": ["O 2.336 -0.580 2.562", "Sn 1.989 0.702 1.014", "O -2.471 0.665 -3.702", "O 0.072 0.968 1.614", "O 1.601 -0.927 -0.311", "Sn -1.901 0.147 -1.826", "O 1.171 -2.817 1.585", "O -0.966 1.935 -1.425", "O -2.934 -1.591 -1.867", "O -1.525 -2.735 1.074", "O -0.035 -0.633 -2.194", "O 3.879 0.982 0.394", "O 2.422 2.562 2.189", "O -3.831 1.175 -1.123", "O -1.789 -0.240 0.287", "O 1.375 2.028 -0.562", "H -0.566 -2.835 1.285", "H 3.288 -0.692 2.719", "H -0.037 0.685 2.536", "H 1.699 -3.627 1.658", "H -1.530 2.561 -0.943", "H -3.392 -1.688 -2.717", "H 1.798 2.747 2.912", "H -2.040 1.491 -3.970", "H 1.632 -2.125 2.130", "H -1.692 -3.351 0.344", "H 0.900 -0.807 -1.077", "H -0.087 -1.464 -2.692", "H 1.972 2.042 -1.328", "H 3.315 2.619 2.572", "H -4.047 2.000 -1.591", "H -3.856 1.390 -0.174", "H 4.235 0.159 0.023", "H -1.714 -1.211 0.551", "H -1.050 0.251 0.782", "H 0.385 1.972 -0.918", "H 1.396 -1.760 0.188"]}, "run_times": ["search by a learned potential (OrbMol-v2) plus a model of solvation (37 atoms): 1,243 s on 32 vCPUs (Intel Xeon).", "convergence of saddles, with the descents to their ends, by B3LYP-D4 in C-PCM water, in PySCF, 3 runs (37 atoms): 1,086 to 2,045 s each on 16 vCPUs (AMD EPYC, Intel Xeon).", "relaxation of the lowest candidates by B3LYP-D4 in C-PCM water, in PySCF, 4 runs (37 atoms): 743 to 1,151 s each on 16 vCPUs (AMD EPYC, Intel Xeon).", "search by a learned potential (OrbMol-v2) plus a model of solvation, 5 runs (15 to 37 atoms): 139 to 1,205 s each on 16 vCPUs (AMD EPYC, Intel Xeon).", "vibrations by B3LYP-D4 in C-PCM water, in PySCF, 6 runs (37 atoms): 981 to 2,019 s each on 32 vCPUs (AMD EPYC, Intel Xeon).", "def2-TZVPD single points in PySCF, in four functionals in SMD water, and in ωB97M-V also in C-PCM and a vacuum, 6 runs (37 atoms): 961 to 1,086 s each on 16 vCPUs (AMD EPYC, Intel Xeon).", "relaxation of the lowest candidates by B3LYP-D4 in C-PCM water, in PySCF (15 atoms): 288 s on 8 vCPUs (AMD EPYC).", "vibrations by B3LYP-D4 in C-PCM water, in PySCF, 2 runs (15 to 22 atoms): 254 to 265 s each on 16 vCPUs (AMD EPYC).", "relaxation of the lowest candidates by B3LYP-D4 in C-PCM water, in PySCF, 3 runs (3 to 22 atoms): 17 to 239 s each on 4 vCPUs (AMD EPYC).", "search by a learned potential (OrbMol-v2) plus a model of solvation, 2 runs (3 to 9 atoms): 10 to 143 s each on 4 vCPUs (AMD EPYC).", "vibrations by B3LYP-D4 in C-PCM water, in PySCF, 2 runs (3 to 9 atoms): 7 to 149 s each on 4 vCPUs (AMD EPYC, Intel Xeon).", "def2-TZVPD single points in PySCF, in four functionals in SMD water, and in ωB97M-V also in C-PCM and a vacuum, 4 runs (3 to 22 atoms): 18 to 389 s each on 4 vCPUs (AMD EPYC, Intel Xeon)."]}